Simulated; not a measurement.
{"formula": "Ga2SbP", "space_group": "P-4m2", "property": "Pockels effect", "method": {"name": "r²SCAN perturbation theory for χ⁽²⁾, the Raman tensors and the Born charges, and r²SCAN+rVV10 finite displacements for the vibrations at Γ, in a clamped cell at 0 K and at low optical frequency", "program": "The DFT code, with our own scripts for combining those by Veithen, Gonze and Ghosez's formula", "known_error": "The error of these figures isn't known, since our tests against measurement counted no such run."}, "notes": ["If spin–orbit coupling, which this response leaves out, makes the real gap narrower than r²SCAN's is without it, the electrons' response is probably larger, and if it closes or inverts the gap these values don't hold.", "The remaining notes are on the crystal's structure and ground state.", "With spin–orbit coupling a gap in r²SCAN+rVV10 is usually too narrow, so it needn't be nearer the real one than the gap without."], "caution": "Some of these results are doubtful; see the notes after them.", "structure": {"cell": {"a": 4.075, "c": 5.787}, "sites": [["Ga", "2g", 0, 0.5, 0.2761], ["Sb", "1a", 0, 0, 0], ["P", "1c", 0.5, 0.5, 0.5]], "relaxed_in": "r²SCAN+rVV10", "starting_structure": "a calculated one from the Open Quantum Materials Database"}, "values": {"largest_r_pm_per_V": null, "largest_n3r_pm_per_V": null, "largest_n3r_over_the_permittivity_along_the_field_pm_per_V": null}, "ground_state": {"method": "r²SCAN+rVV10", "program": "dft", "energy_above_hull_meV_per_atom": 77, "magnetic_order": "none"}, "notes_on_the_results": {"notes": ["This run failed a check, so its figures are only in these notes, as calculated, and aren't given as values. In r²SCAN+rVV10 the least direct gap is only 0.50 eV, under our limit of 0.7 eV, below which a response of third order depends strongly on the gap, and may not be converged.", "The electrons' response keeps r²SCAN's own gap, which is about 0.5 eV on its k-mesh, though a mesh can miss the band edges. The cell is clamped, as above its acoustic resonances, so the part that a piezoelectric strain adds is left out.", "r in pm/V, with its electrons' and its ions' parts in brackets, and x, y and z along a, b and c: r₅₁ = −2.75 (−3.71, +0.96), r₁₃ = −2.55 (−3.80, +1.24), and symmetry gives the rest.", "The largest coefficient for any polarisation of the light and direction of the field is 3.10 pm/V, for light polarised at θ = 53° from z and φ = 0° from x, and a field at θ = 58° from z and φ = 0° from x. The clamped permittivity along that field is 14.2.", "Of that coefficient, taken as positive, the electrons give +4.31 pm/V and the ions −1.20. The ions' largest parts come from the vibrations at 321 cm⁻¹ (−0.73 pm/V, with its kinetic energy 74% on P and 25% on Ga), 235 cm⁻¹ (−0.22 pm/V, with 61% on Ga and 38% on Sb) and 215 cm⁻¹ (−0.21 pm/V, with 58% on Sb and 33% on Ga).", "The electrons' refractive index n at low frequency is 3.512 for light polarised across c and 3.552 along it. A field E changes the refractive index n by −n³rE/2.", "The product n³r reaches 136 pm/V, for about the same light and field as r.", "The ratio of n³r to the clamped permittivity along the field reaches 9.55 pm/V, for about the same light and field as r.", "The remaining notes are on the crystal's structure and ground state.", "In r²SCAN+rVV10, a gap as narrow as this crystal's is often half the real one, or less."]}, "run_times": {"this_property": ["r²SCAN DFPT Raman tensors and χ⁽²⁾ with their ground state (4 atoms, 144 k-points, 3,600-point k-mesh for the density and further k-points of its own for the field's response): 2.1 min on 16 vCPUs (AMD EPYC).", "r²SCAN+rVV10 finite-difference Γ-point phonons with their ground state (4 atoms, 392 k-points): 23 s on 16 vCPUs (AMD EPYC).", "r²SCAN DFPT permittivity and Born charges with their ground state (4 atoms, 392 k-points, further k-points of its own for the field's response): 72 s on 4 vCPUs (AMD EPYC).", "Together these used 44 vCPU-minutes."]}}